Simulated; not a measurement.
{"formula": "C12H12Cl2CoN2", "space_group": "P-1", "property": "refractive index and optical absorption", "method": {"name": "r²SCAN+rVV10 by independent particles, moved to HSE06's gap, without excitons, local fields, phonons or spin–orbit coupling", "program": "dft", "known_error": "We have no test on magnets, and in our tests on 54 other crystals with direct gaps over 1.2 eV, it missed the refractive index measured below the gap by 3% on average."}, "notes": ["The onsets share the error of HSE06's gap. In our tests on 44 magnetic insulators of 3d metals, HSE06 missed the measured gap, mostly an edge of absorption, by 0.7 eV on average, and was usually too wide.", "Coordinates of k are in the reciprocal axes of the conventional cell.", "The remaining notes are on the crystal's structure and ground state.", "Without a U, the gap in r²SCAN+rVV10 of a compound with moments on an open d shell can be several times too narrow.", "r²SCAN+rVV10 can choose the wrong magnetic order, or give one to a crystal that really has none."], "caution": "Some of these results are doubtful; see the notes after them.", "structure": {"cell": {"a": 5.283, "b": 8.732, "c": 13.589, "alpha": 86.93, "beta": 82.76, "gamma": 86.62}, "sites": [["N", "2i", 0.1401, 0.1797, 0.334], ["N", "2i", 0.2311, 0.8844, 0.1849], ["H", "2i", 0.0225, 0.9602, 0.8768], ["H", "2i", 0.0172, 0.7151, 0.7853], ["H", "2i", 0.0476, 0.7676, 0.4248], ["H", "2i", 0.1646, 0.5575, 0.9065], ["H", "2i", 0.2258, 0.1553, 0.9612], ["H", "2i", 0.2686, 0.0853, 0.4627], ["H", "2i", 0.2659, 0.4171, 0.9929], ["H", "2i", 0.2853, 0.5032, 0.1595], ["H", "2i", 0.3106, 0.5045, 0.423], ["H", "2i", 0.342, 0.5579, 0.6844], ["H", "2i", 0.467, 0.7142, 0.2406], ["H", "2i", 0.4672, 0.3565, 0.5701], ["Co", "2i", 0.3897, 0.0511, 0.2465], ["C", "2i", 0.012, 0.6567, 0.0923], ["C", "2i", 0.0291, 0.7221, 0.705], ["C", "2i", 0.0411, 0.9198, 0.1296], ["C", "2i", 0.0479, 0.7511, 0.5045], ["C", "2i", 0.0724, 0.1898, 0.9173], ["C", "2i", 0.0992, 0.4652, 0.9596], ["C", "2i", 0.1294, 0.1656, 0.4335], ["C", "2i", 0.2095, 0.6207, 0.1504], ["C", "2i", 0.2115, 0.6345, 0.6474], ["C", "2i", 0.2243, 0.6478, 0.5442], ["C", "2i", 0.3129, 0.7364, 0.1952], ["C", "2i", 0.4158, 0.5594, 0.475], ["Cl", "2i", 0.3476, 0.069, 0.6556], ["Cl", "2i", 0.4771, 0.7901, 0.8813]], "relaxed_in": "r²SCAN+rVV10", "starting_structure": "a measured one from the Crystallography Open Database"}, "values": {"refractive_index_at_long_wavelengths": 1.71, "electronic_permittivity": 2.92, "refractive_index_at_589_nm": 1.74, "refractive_index_at_589_nm_by_polarisation": {"at 42° from a": 1.63, "at 31° from c": 1.77, "at 49° from b": 1.81}, "birefringence_at_long_wavelengths": 0.172, "birefringence_at_589_nm": 0.183, "abbe_number": 35, "onset_of_direct_absorption_at_1_per_μm_eV": 4.12, "onset_above_band_gap_eV": 0.01, "onset_of_direct_absorption_at_10_per_μm_eV": 4.61, "direct_absorption_at_589_nm_per_μm": 0, "efficiency_of_an_ideal_solar_cell_0.5_μm_thick_by_direct_absorption_percent": 0.0}, "ground_state": {"method": "r²SCAN+rVV10", "program": "dft", "energy_above_hull_meV_per_atom": 182, "magnetic_order": "antiferromagnetic", "kind_of_order_is_decided_in_this_method": false}, "notes_on_the_results": {"notes": ["Every transition is moved up by 2.08 eV, which makes the least direct gap 4.12 eV, as in HSE06. That is also its band gap, to within 0.02 eV.", "The transition across r²SCAN+rVV10's least direct gap, at the zone-boundary point k = (0, 0.5, 0.5), is weak: its Kane energy 2|p|²/m is 0.02 eV, as a mean over polarisations. The first transition at that point whose mean Kane energy is 1 eV or more lies 2.27 eV higher.", "Some polarisation reaches 1 per μm at 4.12 eV, and at 4.55 eV all of them do, a spread of 0.43 eV. The first polarisation lies at 31° from b and the last at 38° from a, 75° apart. In between, the strongest absorption falls back to 0.14 per μm, at 4.22 eV.", "Up to 11 eV, the mean ε₂, smoothed, has peaks of 0.58 at 4.7 eV, 1.9 at 6.4 eV and 4.2 at 7.5 eV.", "The shift exceeds the gap that it corrects, so the strength of the absorption near the edge is uncertain. Where that absorption is strong, the index is uncertain too, even at long wavelengths. In a magnet one shift for all transitions is crude, and those within an ion's own shell, which colour many such crystals, are missing. Local fields would lower the index and the absorption most for light polarised perpendicular to its chains.", "The remaining notes are on the crystal's structure and ground state.", "Its volume ends 6% smaller than in the measured structure from which it began. The calculation leaves out thermal and zero-point expansion.", "The magnetic order is undecided, since the lowest states are too close to rank with confidence."]}, "run_times": {"this_property": ["HSE06 single point with band energies (58 atoms, 16 k-points, bands at 4 k-points, spin-polarised): 1.9 min on 32 vCPUs (AMD EPYC).", "r²SCAN+rVV10 single point with independent-particle optics, 2 runs (58 atoms, 72 k-points, spin-polarised): 4.5 min (1 k-point for the optics, 87 empty bands) and 63 min (156 empty bands) on 16 vCPUs (AMD EPYC).", "Together these used 19 vCPU-hours."]}}